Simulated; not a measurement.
{"formula": "AlMo4S8", "space_group": "F-43m", "property": "surface energy and band edges", "of": {"face": "(3 1 1)", "terminations": ["Mo (out of AlMo), with 2 S at 0.34 Å and Mo at 1.24 Å beneath it as cut", "S, with S at 0.12 Å, Al (out of AlMo) at 0.52 Å and 2 Mo at 1.09 Å beneath it as cut"]}, "method": {"name": "r²SCAN on a slab", "program": "dft", "known_error": "Magnets with a gap are untested, and on ten faces of other crystals ionisation energies were on average 0.8 eV too low in r²SCAN and 0.4 eV off in HSE06, and up to 1.7 and 1.1 too low."}, "notes": ["The slab was started in the crystal's magnetic order, and no other was tried at the face.", "The band edges given are the crystal's own.", "The surface stress is rough: in our test on one face of a metal, it went from 0.8 to 1.9 N/m with the mesh and the thickness.", "The cut isn't flat, but goes round some atoms.", "The cut breaks 8.9 Mo–S (2.61 to 2.64 Å) and 1.3 Al–S (2.27 Å) bonds per nm², for the two new faces together.", "The slab's two sides differ, so its energy and stress are their means, and any pair of numbers is in the order of the terminations.", "The slab's atoms weren't shaken in DFT, so any distortion that orders the orbitals at the face may have been missed. In our tests with a U on six faces whose ions have a choice of orbitals, shaking lowered two surface energies, by 12 and 23%.", "The slab is bare and stoichiometric. A learned potential (PET-OMat) chose its cut and starting positions, from which r²SCAN relaxed it, with its middle held. A reconstruction may have been missed.", "The remaining notes are on the crystal's structure and ground state.", "r²SCAN can choose the wrong magnetic order, or give one to a crystal that really has none."], "caution": "Some of these results are doubtful; see the notes after them.", "values": {"mean_surface_energy_J_per_m2": 0.75, "ionisation_energy_eV": [4.15, 5.43], "electron_affinity_eV": [3.83, 5.11], "work_function_eV": [4.05, 5.34], "mean_tensile_surface_stress_averaged_over_directions_N_per_m": 0.4, "outer_atoms_move_out_from_slab_middle_A": [{"Mo": -0.32}, {"S": -0.02}]}, "structure": {"cell": {"a": 9.787}, "sites": [["Al", "4a", 0, 0, 0], ["Mo", "16e", 0.3984, 0.3984, 0.3984], ["S", "16e", 0.134, 0.134, 0.134], ["S", "16e", 0.6332, 0.6332, 0.6332]], "relaxed_in": "r²SCAN", "starting_structure": "a measured one from the Crystallography Open Database", "slab": {"atoms": 78, "thickness_A": 17.8, "surface_cell": {"a": 6.96, "b": 11.87, "gamma": 107.0}}}, "ground_state": {"method": "r²SCAN", "program": "dft", "energy_above_hull_meV_per_atom": 0, "magnetic_order": "ferromagnetic", "kind_of_order_is_decided_in_this_method": false}, "notes_on_the_results": {"notes": ["The slab has next to no gap. That may be because its faces have states of their own or charge passes between them, but also because its d or f electrons have filled other orbitals than in the crystal, so all its values are doubtful.", "A calculation of the band edges in HSE06 failed.", "The remaining notes are on the crystal's structure and ground state.", "The magnetic order is undecided, since the lowest states are too close to rank with confidence.", "A distortion to a lower symmetry strains the crystal by up to 1.2% and shifts atoms by up to 0.05 Å, which is averaged out in the structure that is given.", "In r²SCAN, a gap as narrow as this crystal's is often half the real one, or less."]}, "run_times": {"this_property": ["The learned potential PET-OMat, first guess at the structure, which DFT may not use (13 atoms): 10 s on 4 vCPUs (AMD EPYC).", "The learned potential PET-OMat, screening and relaxations of candidate slabs, 3 runs (at most 96 atoms): from 80 s (1 face) to 2.0 min (7 faces) on 16 vCPUs, summing to 4.9 min.", "r²SCAN single point, 14 runs (spin-polarised): from 17 s (26 atoms, 9 k-points, cell with vacuum) to 5.3 min (78 atoms, 15 k-points, cell with vacuum) on 16 vCPUs (AMD EPYC), summing to 27 min.", "r²SCAN single point, 3 runs (13 atoms, spin-polarised): from 49 s (150 k-points) to 1.7 min (180 k-points) on 4 vCPUs (AMD EPYC), summing to 3.8 min.", "r²SCAN single point, 2 runs (78 atoms, 64 k-points, spin-polarised, cell with vacuum): 4.4 to 6.0 min each on 32 vCPUs (AMD EPYC).", "r²SCAN relaxation in a fixed cell, 8 runs (spin-polarised, cell with vacuum): from 49 s (26 atoms, 16 k-points, 6 steps) to 8.2 min (78 atoms, 36 k-points, 7 steps) on 16 vCPUs (AMD EPYC), summing to 22 min.", "r²SCAN single point with band energies (65 atoms, 25 k-points, bands at 16 k-points, spin-polarised, cell with vacuum): 2.7 min on 16 vCPUs (AMD EPYC).", "r²SCAN single point with band energies, 2 runs (13 atoms, bands at 1 k-point, spin-polarised): 12 s (3×3×3 k-mesh) and 22 s (108 k-points) on 4 vCPUs (AMD EPYC).", "r²SCAN single point with band energies (78 atoms, 64 k-points, bands at 15 k-points, spin-polarised, cell with vacuum): 5.1 min on 32 vCPUs (AMD EPYC).", "HSE06 single point with band energies (13 atoms, 3×3×3 k-mesh, bands at 4 k-points, spin-polarised): 42 s on 16 vCPUs (AMD EPYC).", "PBEsol+U single point (13 atoms, 16 k-points, spin-polarised): 10 s on 4 vCPUs (AMD EPYC).", "HSE06 single point, 3 runs (spin-polarised): from 45 s (13 atoms, 3×3×3 k-mesh) to 79 min (26 atoms, 9 k-points, cell with vacuum) on 16 vCPUs, summing to 1.8 h.", "HSE06 single point, unfinished (52 atoms, 9 k-points, spin-polarised, cell with vacuum): 5.0 h on 16 vCPUs (AMD EPYC).", "Together these used 133 vCPU-hours.", "These runs were for 3 cuts of its faces together."]}}